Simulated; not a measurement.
{"formula": "Zr6CoCu", "space_group": "I4/mmm", "property": "magnetic moments under pressure", "method": {"name": "r²SCAN, from cells of slightly less and more volume with the shape and atoms relaxed, at 0 K", "program": "dft", "known_error": "In our tests of r²SCAN on three strongly magnetic metals, the net moment's fall with pressure was within 12% of the measured one in two of them, but three times too small in YFe₂, and in 29 crystals whose d ln m/d ln V was 1 or more, another meta-GGA found no magnetic order in half, and typically differed by a factor of two in the rest."}, "notes": ["The remaining notes are on the crystal's structure and ground state.", "r²SCAN puts the magnetic metals Cr, Fe and Co too low in energy beside many of their compounds, so one that has been made can seem unstable, most of all where that element is among its competing phases.", "r²SCAN can give a metal moments that are too large, or that the real one lacks, and can choose the wrong order."], "structure": {"cell": {"a": 4.554, "c": 15.442}, "sites": [["Zr", "4e", 0, 0, 0.2497], ["Zr", "8g", 0, 0.5, 0.1071], ["Co", "2a", 0, 0, 0], ["Cu", "2b", 0, 0, 0.5]], "relaxed_in": "r²SCAN", "starting_structure": "a calculated one from the Alexandria database"}, "values": {"log_moment_slope_with_log_volume": 1.18, "hydrostatic_bulk_modulus_GPa": 106}, "ground_state": {"method": "r²SCAN", "program": "dft", "energy_above_hull_meV_per_atom": 31, "magnetic_order": "ferromagnetic"}, "notes_on_the_results": {"notes": ["With 2% less and more volume (steps of 0.02 in ln V), and the shape and atoms relaxed, in the same magnetic order, the pressure changes by +2.20 and −2.04 GPa, which is a bulk modulus of 106 GPa. Each 1% of volume changes a by 0.30% and c by 0.39%.", "The integral of the spin density's size, which is 0.28 μB per atom, changes by −2.39% when squeezed and by +2.35% when stretched, so d ln m/d ln V is 1.18. The net moment changes by −0.032 and +0.028 μB per formula unit."]}, "run_times": {"this_property": ["r²SCAN relaxation in a fixed cell, 5 runs (8 atoms, 576 k-points, spin-polarised): from 8 s (1 step) to 64 s (3 steps) on 16 vCPUs, summing to 2.3 min."]}}